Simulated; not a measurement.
{"formula": "RbTiSnCl6", "space_group": "C2", "property": "orbital make-up of the electronic states", "method": {"name": "r²SCAN+U+rVV10 (U = 1.4 eV on Ti), with Löwdin's projections of the states", "program": "our DFT code", "known_error": "In our tests on eleven compounds of Cr to Ni, VASP's U, which acts on other orbitals than our DFT code's, gave the d states 1 to 9 points more of the valence edge, in one made the lowest empty state another band's, and moved the d states' centre up by up to 0.4 eV and the anion's p down by up to 0.6 in the five where those were compared, while another choice of orbitals often changes a share by 10 to 60% of itself."}, "notes": ["Our DFT code projects the states on free atoms' orbitals, made orthogonal by Löwdin's method, and our own script averages over energy, so counts and shares are approximate.", "A shell's centre is the mean energy of the middle 80% of its filled states, over all its element's atoms, and its marks are the means around their 10% and 90% points. Its count includes its share of the bonds, so a formally empty shell has one too.", "Energies are from the valence-band top, and states are counted down to −17 eV. A shell may have gaps between its marks, so its centre is a mean and needn't be a level. Weight in a distant band can pull a mark far out, and the centre too.", "The U lowers the filled states of the shell that it acts on and raises the empty ones, so these figures depend on its size.", "The shares of the highest filled and the lowest empty state are means over any states that are degenerate with them. Those within 0.3 eV can differ, since a flatter band nearby can outweigh that state.", "The rest of the states lies in shells that aren't named, such as most elements' outer s, or in no orbital, as between the atoms. Most metals' empty p shells aren't projected on, so their neighbours' counts and shares take in part of that weight.", "These states are calculated without spin–orbit coupling, which would split Rb 4p and Sn 5p.", "The remaining notes are on the crystal's structure and ground state.", "In our tests on five chlorides and bromides, the gap in r²SCAN with a U was up to 1.5 eV too narrow.", "r²SCAN+U+rVV10 can choose the wrong magnetic order, or give one to a crystal that really has none.", "A U can give moments to a compound with one d electron that really has none, as it does the metal SrVO₃, and VO₂, whose ions really pair.", "With a U, an order of the d orbitals can distort a crystal far more than it really does."], "caution": "The crystal's structure or ground state is in some doubt; see the notes after the results.", "values": {"filled_shells": {"Rb 4p": {"electrons_per_atom": 6.0, "centre_eV": -10.17, "lower_mark_eV": -10.2, "upper_mark_eV": -10.1}, "Ti 3d": {"electrons_per_atom": 2.4, "centre_eV": -2.49, "lower_mark_eV": null, "upper_mark_eV": -0.1}, "Sn 5s": {"electrons_per_atom": 1.9, "centre_eV": -4.92, "lower_mark_eV": -7.9, "upper_mark_eV": -0.7}, "Sn 5p": {"electrons_per_atom": 1.3, "centre_eV": null, "lower_mark_eV": null, "upper_mark_eV": -2.2}, "Cl 3p": {"electrons_per_atom": 5.5, "centre_eV": -3.09, "lower_mark_eV": -4.4, "upper_mark_eV": -1.9}}, "shares_within_0.3_eV_of_the_valence_band_top_percent": {"Ti 3d": 69, "Cl 3p": 23, "Sn 5s": 4, "Sn 5p": 2, "the rest": 2}, "shares_within_0.3_eV_of_the_conduction_band_bottom_percent": {"Ti 3d": 86, "Cl 3p": 10, "Sn 5p": 1, "the rest": 2}, "shares_of_the_highest_filled_state_percent": {"Ti 3d": 64, "Cl 3p": 27, "Sn 5s": 5, "Sn 5p": 2, "the rest": 2}, "shares_of_the_lowest_empty_state_percent": {"Ti 3d": 88, "Cl 3p": 8, "Sn 5p": 2, "the rest": 3}, "other_spins_edge_below_the_valence_band_top_eV": 0.59, "other_spins_edge_above_the_conduction_band_bottom_eV": 0.65, "top_and_bottom_have_opposite_spins": false}, "structure": {"cell": {"a": 7.476, "b": 11.04, "c": 6.639, "beta": 92.71}, "sites": [["Rb", "2a", 0, 0, 0], ["Ti", "2b", 0, 0.3364, 0.5], ["Sn", "2b", 0, 0.6895, 0.5], ["Cl", "4c", 0.1457, 0.5022, 0.7008], ["Cl", "4c", 0.1793, 0.1888, 0.703], ["Cl", "4c", 0.2228, 0.3307, 0.2539]], "relaxed_in": "r²SCAN+U+rVV10 (U = 1.4 eV on Ti)", "starting_structure": "a calculated one from the Alexandria database"}, "ground_state": {"method": "r²SCAN+U+rVV10", "program": "our DFT code", "energy_above_hull_meV_per_atom": 49, "magnetic_order": "ferromagnetic", "kind_of_order_is_decided_in_this_method": false}, "notes_on_the_results": {"notes": ["Part of Sn 5p lies far down, among the s bands, which pull its lower mark down to −15.4 eV, and can pull its centre too, which comes out at −5.50 eV, so neither is given as a value.", "Part of Ti 3d lies far down, among the s bands, which pull its lower mark down to −7.2 eV, so that isn't given as a value.", "The highest energy at which Rb 4p holds most of the states is −10.09 eV, and the next band begins 3.15 eV above that.", "The remaining notes are on the crystal's structure and ground state.", "The crystal's relaxation moved far from the starting structure.", "The crystal's relaxation began in space group P312 with 9 atoms in the primitive cell, and didn't keep that symmetry.", "The magnetic order is undecided, since the lowest states are too close to rank with confidence.", "The electrons with a U may settle in several states, and this is the lowest that a search found in this cell."]}, "run_times": {"this_property": ["Our DFT code, r²SCAN+U+rVV10 single point with density of states (9 atoms, 4×4×4 k-mesh, 9×9×9 k-mesh for the density of states, spin-polarised): 73 s on 16 vCPUs (Intel Xeon)."]}}